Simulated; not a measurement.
{"formula": "La8Ge3Se4S", "space_group": "R-3m", "property": "Bader charges", "method": {"name": "r²SCAN+rVV10, with Bader's analysis of the density", "program": "our DFT code", "known_error": "In our tests on over 100 crystals, our DFT code's and VASP's mean charges of an element differed by 0.01 e in the median, and by about 0.3 e at most, in perchlorates, where our DFT code's match a calculation with all the electrons."}, "notes": ["A Bader charge is not an oxidation state: in a salt it's usually smaller, and in an alloy it also counts how the atoms share the space.", "Our own script averages the atoms' charges, and gives any maximum of the density on a bond between two like atoms of a non-metal or metalloid to those atoms.", "Electrons between the atoms, as in an electride, count as an atom's unless the density has a maximum there."], "values": {"mean_charges_e": {"La": 1.59, "Ge": -1.88, "Se": -1.41, "S": -1.48}, "mean_basin_volumes_Å3": {"La": 23.6, "Ge": 35.7, "Se": 34.3, "S": 30.5}}, "structure": {"cell": {"a": 8.679, "c": 21.319}, "sites": [["La", "6c", 0, 0, 0.2473], ["La", "18h", 0.1658, 0.8342, 0.087], ["Ge", "9d", 0.5, 0, 0.5], ["Se", "3a", 0, 0, 0], ["Se", "9e", 0.5, 0, 0], ["S", "3b", 0, 0, 0.5]], "relaxed_in": "r²SCAN+rVV10", "starting_structure": "a calculated one from the Alexandria database"}, "ground_state": {"method": "r²SCAN+rVV10", "program": "our DFT code", "energy_above_hull_meV_per_atom": 6, "magnetic_order": "none"}, "run_times": {"this_property": ["Our DFT code, r²SCAN+rVV10 single point with Bader charges (16 atoms, 8×8×8 k-mesh): 29 s on 16 vCPUs (AMD EPYC)."]}}